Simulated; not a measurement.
{"formula": "CaMn2P2", "space_group": "P-3m1", "property": "phonon spectrum", "method": {"name": "harmonic phonons by finite displacements in r²SCAN", "program": "The DFT code for the forces and phonopy 4.13 for the interpolation, with our own scripts for the force constants and sums", "known_error": "In our tests of r²SCAN on magnetic insulators, mostly with a U, the highest optical frequency at Γ, without any longitudinal shift, was typically 1% from the measured one and at worst 35% (17 crystals), and the entropy, which lacks the spins' part, up to 22% too low (4)."}, "notes": ["The force constants are from frozen waves at 8 distinct wavevectors, on a superlattice that is at least 8 Å across.", "In its magnetic state the force constants repeat in a cell 2 times the primitive one, in which modes are counted.", "The LO–TO splitting is from Born charges and ε∞ found by perturbation theory with PBEsol+U, on the crystal as relaxed in PBEsol+U, with a U of 3.9 eV on Mn, so the longitudinal modes and the highest frequency are less sure than the rest.", "The modes are counted in a larger cell than the crystal's primitive one, and each wave holds several of the crystal's own. So Γ, the zone's boundary and a wave that doubles the cell are here the larger cell's, and no frequency counts as the crystal's value at one of those.", "On a superlattice under 10 Å across the displacements may be off by 5% or more, since it has few of the long waves on which they rest.", "The sums over the modes are given whether or not the crystal survives to each temperature, and leave out anharmonicity, thermal expansion and the spins' part.", "An instability between the calculated wavevectors could be missed, as could a weak one to a uniform strain.", "The Debye temperature is that of a Debye spectrum with the same mean frequency, and can lie far from the usual one, which rests on the sound waves.", "The dispersion's lines are in the reciprocal axes of the conventional cell, and run from Γ up to the wave that doubles the cell in which modes are counted, so each point also has the modes that are folded onto it. A point with * is interpolated, which is least sure for the lowest branches, and can make a real mode imaginary. At ζ = 0 the longitudinal modes have their shift for that direction. On a superlattice under 10 Å across, a low mode with * can be off by half or more, as one was in our test of HfVGe. The moments make some equivalent directions unlike. Each line is only one of those, and its indices don't say which.", "Wavevectors q are in the reciprocal axes of the conventional cell.", "The remaining notes are on the crystal's structure and ground state.", "r²SCAN can choose the wrong magnetic order, or give one to a crystal that really has none."], "caution": "The crystal's structure or ground state is in some doubt; see the notes after the results.", "structure": {"cell": {"a": 4.05, "c": 6.836}, "sites": [["Ca", "1a", 0, 0, 0], ["Mn", "2d", "1/3", "2/3", 0.3737], ["P", "2d", "1/3", "2/3", 0.734]], "relaxed_in": "r²SCAN", "starting_structure": "a calculated one from the Materials Project"}, "values": {"has_imaginary_modes": false, "highest_frequency_cm-1": 356, "dispersion_in_the_larger_cell_cm-1": {"(ζ, 0, 0)": {"ζ = 0": [0, 0, 0, 97, 131, 136, 138, 144, 150, 164, 166, 167, 170, 177, 187, 193, 216, 225, 284, 284, 286, 287, 293, 295, 295, 298, 303, 304, 310, 356], "ζ = 1/4*": [68, 85, 106, 125, 130, 140, 148, 154, 156, 156, 164, 168, 169, 171, 189, 199, 202, 213, 274, 283, 285, 288, 296, 297, 299, 302, 304, 307, 313, 338], "ζ = 1/2": [98, 98, 136, 136, 141, 141, 146, 146, 163, 163, 169, 169, 176, 176, 182, 182, 215, 215, 281, 281, 288, 288, 297, 297, 302, 302, 306, 306, 313, 313]}, "(ζ, ζ, 0)": {"ζ = 0": [0, 0, 0, 97, 131, 136, 138, 144, 150, 164, 166, 167, 170, 177, 187, 193, 216, 225, 284, 284, 286, 287, 293, 295, 295, 298, 304, 305, 310, 355], "ζ = 1/3*": [81, 96, 114, 135, 147, 148, 149, 150, 156, 160, 162, 165, 170, 173, 188, 203, 205, 209, 271, 278, 281, 288, 296, 301, 301, 303, 305, 310, 312, 336], "ζ = 1/2": [98, 98, 136, 136, 141, 141, 146, 146, 163, 163, 169, 169, 176, 176, 182, 182, 215, 215, 281, 281, 288, 288, 297, 297, 302, 302, 306, 306, 313, 313]}, "(0, 0, ζ)": {"ζ = 0": [0, 0, 0, 97, 131, 136, 138, 144, 150, 164, 164, 166, 167, 177, 187, 193, 216, 237, 284, 284, 287, 289, 295, 295, 298, 302, 304, 306, 310, 345], "ζ = 1/4*": [45, 45, 71, 96, 118, 121, 128, 147, 156, 164, 165, 170, 170, 175, 185, 193, 214, 220, 283, 289, 290, 295, 296, 297, 301, 302, 303, 305, 307, 339], "ζ = 1/2": [77, 77, 94, 95, 98, 113, 121, 153, 160, 162, 164, 170, 174, 179, 181, 185, 194, 223, 285, 293, 293, 294, 297, 297, 298, 301, 303, 305, 319, 326]}}, "density_of_states": {"bin_width_cm-1": 20, "percent_of_modes": [0, 0, 1, 2, 5, 5, 7, 11, 17, 8, 5, 0, 0, 4, 18, 15, 3, 0]}, "mean_frequency_cm-1": 211, "mean_frequency_by_element_cm-1": {"Ca": 178, "Mn": 176, "P": 263}, "debye_temperature_of_the_mean_frequency_K": 405, "widest_gap_cm-1": 34, "branch_groups": [{"branches": 18, "range_cm-1": [0, 237], "kinetic_energy_percent": {"Mn": 54, "Ca": 32, "P": 15}}, {"branches": 12, "range_cm-1": [271, 356], "kinetic_energy_percent": {"P": 78, "Mn": 19}}], "zero_point_energy_meV_per_atom": 39.2, "vibrational_free_energy_meV_per_atom": {"50 K": 39, "100 K": 37, "200 K": 23, "298 K": -1, "600 K": -116, "1000 K": -328}, "vibrational_entropy_J_per_K_mol_atoms": {"50 K": 1.6, "100 K": 7.3, "200 K": 19.0, "298 K": 27.7, "600 K": 44.3, "1000 K": 56.8}, "isochoric_heat_capacity_J_per_K_mol_atoms": {"50 K": 4.3, "100 K": 12.7, "200 K": 20.4, "298 K": 22.7, "600 K": 24.4, "1000 K": 24.7}, "isochoric_specific_heat_at_298_K_J_per_g_K": 0.535, "mean_on_site_force_constant_N_per_m": {"Ca": 79, "Mn": 116, "P": 135}, "rms_displacement_along_one_axis_at_298_K_Å": {"Ca": 0.088, "Mn": 0.086, "P": 0.082}, "rms_displacement_along_one_axis_at_0_K_Å": {"Ca": 0.05, "Mn": 0.045, "P": 0.049}, "rms_displacement_by_axis_at_298_K_Å": {"Ca": {"c": 0.086, "perpendicular to c": 0.09}, "Mn": {"c": 0.082, "perpendicular to c": 0.088}, "P": {"c": 0.081, "perpendicular to c": 0.083}}}, "ground_state": {"method": "r²SCAN", "program": "dft", "energy_above_hull_meV_per_atom": 0, "magnetic_order": "antiferromagnetic"}, "notes_on_the_results": {"notes": ["At Γ the optical modes are at 97, 131, 136, 138, 144, 150, 164, 164, 166, 167, 177, 187, 193, 215, 225, 284, 284, 286, 287, 293, 295, 295, 298, 302, 304, 306 and 310 cm⁻¹. That is without the field of a longitudinal wave, with which the highest is 356 cm⁻¹.", "On the zone's boundary, where a wave doubles the cell, the lowest mode at each point is 70 cm⁻¹ at q = (1/4, 0, 0), 77 cm⁻¹ at q = (0, 0, 1/2), 90 cm⁻¹ at q = (1/4, 0, 1/2), 96 cm⁻¹ at q = (0, 1/2, 1/2), 98 cm⁻¹ at q = (1/2, 0, 0), 104 cm⁻¹ at q = (1/4, 1/4, 0) and 108 cm⁻¹ at q = (1/4, 1/4, 1/2). The softest has 60% of its kinetic energy on Mn, 26% on P and 13% on Ca, and moves the atoms mostly perpendicular to c. Mn moves furthest.", "The forces are those of its calculated antiferromagnetic order at 0 K.", "The remaining notes are on the crystal's structure and ground state.", "In its magnetic order, a distortion strains the crystal by up to 0.3% and shifts atoms by up to 0.03 Å, which is averaged out in the structure that is given.", "Without a U, the gap in r²SCAN of a compound with moments on an open d shell can be several times too narrow."]}, "run_times": {"this_property": ["r²SCAN single point, 74 runs (spin-polarised): from 26 s (20 atoms, 180 k-points) to 2.3 min (40 atoms, 90 k-points) on 16 vCPUs (AMD EPYC), summing to 2.0 h.", "PBEsol+U single point (20 atoms, 30 k-points, spin-polarised): 15 s on 4 vCPUs (AMD EPYC).", "PBEsol+U single point (20 atoms, 90 k-points, spin-polarised): 10 s on 16 vCPUs (AMD EPYC).", "PBEsol+U relaxation (20 atoms, 30 k-points, spin-polarised, 6 steps): 15 s on 16 vCPUs (AMD EPYC).", "PBEsol+U single point with band energies, 2 runs (20 atoms, 90 k-points, spin-polarised): 12 s (bands at 5 k-points) and 23 s (bands at 65 k-points) on 16 vCPUs (AMD EPYC).", "PBEsol+U DFPT permittivity and Born charges with their ground state (20 atoms, 72 k-points, 768-point k-mesh for the field's response in a reduced basis, spin-polarised): 20 min on 32 vCPUs (Intel Xeon).", "phonopy, phonon spectrum and thermal properties from given force constants (10 atoms): 3 s on 4 vCPUs (AMD EPYC).", "phonopy, phonon density of states from given force constants (10 atoms): 2 s on 4 vCPUs (AMD EPYC).", "phonopy, phonon dispersion from given force constants (10 atoms): 2 s on 4 vCPUs (AMD EPYC).", "Together these used 42 vCPU-hours."]}}